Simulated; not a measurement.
{"formula": "Ra3Am2O5Te", "space_group": "Pmmm", "property": "band gap", "method": {"name": "HSE06, without phonons or spin–orbit coupling", "program": "our DFT code", "known_error": "We have no test on such magnets, and in our tests on four magnetic dioxides of actinides HSE06 missed the measured gap by 0.3 eV on average."}, "notes": ["Whether the gap is direct is judged in the zone of the magnetic cell, which is twice as large as the crystal's primitive cell and folds its bands.", "With americium this gap may depend on the code: in our one test, of its diiodide, VASP's was 0.4 eV narrower than our DFT code's.", "Spin–orbit coupling, which is left out, splits a partly filled f shell, and may change this gap markedly.", "The remaining notes are on the crystal's structure and ground state.", "Nearly all the compounds of Am and Ra from which the hull is built are copies of like elements' compounds, so a missing competing phase is likelier than usual.", "A partly filled 5f shell has several states in r²SCAN, and a calculation can end in one that is up to 0.1 eV per atom above the lowest, with another gap and another ranking of the magnetic orders. An order of the 5f electrons can distort a crystal far more here than it really does: in our tests it strained a cubic one by 3.5%. In our tests against measurement, r²SCAN bound trivalent americium too weakly, by about 0.8 eV for each Am atom, and tetravalent by 0.4. So it can make americium divalent where it really isn't.", "The ground state's moments on americium are the spins alone, without the orbital moments that spin–orbit coupling brings. In trivalent americium, the usual kind, the orbital moment cancels the spin, so americium may really have no moment.", "r²SCAN puts the filled 5f levels of americium too high and the empty ones too low, so the real gap may be much wider than r²SCAN's, as it was by 1.5 to 2 eV in our tests of three dioxides.", "r²SCAN can choose the wrong magnetic order, or give one to a crystal that really has none."], "caution": "The crystal's structure or ground state is in some doubt; see the notes after the results.", "values": {"band_gap_eV": 2.41, "gap_type": "indirect", "least_direct_gap_eV": 2.53, "band_gap_with_spin_orbit_eV": null}, "structure": {"cell": {"a": 4.525, "b": 4.568, "c": 12.439}, "sites": [["Ra", "1a", 0, 0, 0], ["Ra", "2q", 0, 0, 0.3395], ["Am", "2t", 0.5, 0.5, 0.1771], ["O", "1f", 0.5, 0.5, 0], ["O", "2r", 0, 0.5, 0.1857], ["O", "2s", 0.5, 0, 0.2109], ["Te", "1h", 0.5, 0.5, 0.5]], "relaxed_in": "r²SCAN", "starting_structure": "a guess, made by putting other elements into another crystal's structure, with its cell estimated from like compounds, by learned potentials and a fit to DFT's volumes"}, "ground_state": {"method": "r²SCAN", "program": "our DFT code", "energy_above_hull_meV_per_atom": 4, "band_gap_eV": 0.39, "band_gap_with_spin_orbit_eV": 0.38, "magnetic_order": "antiferromagnetic"}, "notes_on_the_results": {"notes": ["HSE06 with spin–orbit coupling isn't set up here for magnets. The change that the coupling makes in r²SCAN would leave a gap of 2.40 eV, but what it does to this partly filled shell there needn't hold in HSE06.", "The remaining notes are on the crystal's structure and ground state.", "The crystal's relaxation began in space group P4/mmm with 11 atoms in the primitive cell, and didn't keep that symmetry.", "Against the structure on which the magnetic orders were first compared, the lowest one's relaxation strains the crystal by up to 2.2% and shifts atoms by up to 0.19 Å.", "The ground state's band edges weren't searched for again with spin–orbit coupling, so its gap with that may be too wide."]}, "run_times": {"this_property": ["Our DFT code, HSE06 single point with band energies, 2 runs (22 atoms, 12 k-points, bands at 3 k-points, spin-polarised): 13 to 25 min each on 32 vCPUs (Intel Xeon).", "Our DFT code, PBEsol+U single point, 2 runs (22 atoms, 12 k-points, spin-polarised): 83 s to 2.6 min each on 4 vCPUs (Intel Xeon).", "Our DFT code, PBEsol+U search for the lowest filling of the orbitals (22 atoms, 12 k-points, spin-polarised, light settings): 4.6 min on 16 vCPUs (Intel Xeon).", "Together these used 22 vCPU-hours."]}}